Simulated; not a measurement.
{"formula": "V11Sb9O40", "space_group": "P-1", "property": "relaxed structure and formation energy", "method": {"name": "r²SCAN+U (U = 1 eV on V)", "program": "dft", "known_error": "On oxides and halides with a U in our tests, it missed measured formation enthalpies by 0.03 eV per atom and volumes by 1% on average. Its competing phases and elements may have used any of our builds. Put on one zero, their energies agreed within 0.13 meV per atom in nine of ten, but about one magnetic run in fifty ended in another state."}, "notes": ["The values with spin–orbit coupling rest on a further run, with no atom moved and the spins started along c. All the others leave it out.", "The hull is built from a list of measured and predicted phases of these elements, in the same method. Most of those were relaxed by a learned potential and then loosely by DFT, which in a few left the potential's cell as it was.", "The energies of the metals with a U, and of O₂, F₂ and Cl₂, each have a shift that is fitted to measured formation enthalpies.", "A label such as V1 counts that element's sites, in the structure's order.", "The formation energy is relative to V's fitted energy, rhombohedral Sb and O₂'s fitted energy.", "Its gap is called direct or indirect in the zone of the magnetic cell, which is twice as large as the crystal's primitive cell and folds its bands.", "In our tests on oxides, the gap in r²SCAN with a U missed measured ones by 0.5 eV on average, and was about as often too wide as too narrow.", "r²SCAN+U can choose the wrong magnetic order, or give one to a crystal that really has none.", "With a U, an order of the d orbitals can distort a crystal far more than it really does."], "caution": "Some of these results are doubtful; see the notes after them.", "values": {"formation_energy_eV_per_atom": -2.109, "energy_above_hull_meV_per_atom": 23, "band_gap_eV": 0.79, "gap_is_direct": false, "least_direct_gap_eV": 0.95, "density_g_per_cm3": 5.81, "volume_Å3_per_atom": 10.94, "magnetic_order": "antiferromagnetic", "kind_of_order_is_decided_in_this_method": false, "net_moment_μB_per_formula_unit": 0.0, "formation_energy_with_spin_orbit_eV_per_atom": -2.103, "band_gap_with_spin_orbit_eV": 0.79, "dimensions_of_bonding": 3, "is_polar": false, "nearest_neighbours_Å": {"V–O": 1.74, "Sb–O": 1.95}, "neighbours": {"V1, V2, V4, V5 and V6": "6 O at 1.91 to 2.06 Å [VO₆ octahedron, angles 79 to 102°]", "V3": "6 O (1 at 1.74 and 5 at 1.96 to 2.12 Å) [VO₆ octahedron, uneven bonds, angles 76 to 104°]", "Sb1, Sb2, Sb3, Sb4 and Sb5": "6 O at 1.95 to 2.02 Å [SbO₆ octahedron, angles 79 to 101°]", "O1, O3, O5, O7, O8, O11, O13, O18 and O19": "1 Sb at 1.95 to 1.97 Å and 2 V at 1.95 to 2.05 Å", "O2, O4, O6, O9, O14, O15, O16, O17 and O20": "1 V at 2.01 to 2.12 Å and 2 Sb at 2.00 to 2.02 Å", "O10": "3 V (1 at 1.74 and 2 at 2.06 Å)", "O12": "3 V (1 at 1.91, 1 at 1.96 and 1 at 1.97 Å)"}, "shortest_distances_of_other_pairs_Å": {"V–V": 3.09, "Sb–Sb": 3.09, "V–Sb": 3.54}, "lowest_mixture_of_other_formulas": [{"formula": "VSbO4", "space_group": "I4_1md", "share_of_atoms": 0.7, "formation_energy_eV_per_atom": -2.094, "structure_is_from": "the Materials Project"}, {"formula": "V2SbO6", "space_group": "P4_2/mnm", "share_of_atoms": 0.3, "formation_energy_eV_per_atom": -2.218, "structure_is_by_analogy": true}], "energy_above_that_mixture_meV_per_atom": 23}, "structure": {"cell": {"a": 3.094, "b": 4.605, "c": 46.06, "alpha": 90.06, "beta": 90.2, "gamma": 90.68}, "sites": [["V", "1a", 0, 0, 0], ["V", "2i", 0.0284, 0.0232, 0.1007], ["V", "2i", 0.0434, 0.0616, 0.2029], ["V", "2i", 0.4495, 0.44, 0.7519], ["V", "2i", 0.4726, 0.4686, 0.651], ["V", "2i", 0.4909, 0.4896, 0.5503], ["Sb", "1b", 0, 0, 0.5], ["Sb", "2i", 0.0183, 0.0208, 0.3993], ["Sb", "2i", 0.0361, 0.0416, 0.2987], ["Sb", "2i", 0.4585, 0.4649, 0.849], ["Sb", "2i", 0.4857, 0.4885, 0.9497], ["O", "2i", 0.0032, 0.2943, 0.5304], ["O", "2i", 0.0093, 0.3107, 0.0308], ["O", "2i", 0.0151, 0.7261, 0.369], ["O", "2i", 0.0191, 0.7123, 0.0699], ["O", "2i", 0.0214, 0.3152, 0.4297], ["O", "2i", 0.0374, 0.3336, 0.1314], ["O", "2i", 0.0365, 0.7396, 0.2688], ["O", "2i", 0.0395, 0.3368, 0.329], ["O", "2i", 0.0448, 0.7291, 0.1709], ["O", "2i", 0.0456, 0.3367, 0.2289], ["O", "2i", 0.4557, 0.7762, 0.8195], ["O", "2i", 0.4569, 0.1516, 0.7816], ["O", "2i", 0.4577, 0.1717, 0.8794], ["O", "2i", 0.4618, 0.7629, 0.7213], ["O", "2i", 0.4664, 0.1583, 0.6817], ["O", "2i", 0.4789, 0.779, 0.6202], ["O", "2i", 0.4846, 0.1795, 0.5811], ["O", "2i", 0.4857, 0.1948, 0.9801], ["O", "2i", 0.4857, 0.7822, 0.9193], ["O", "2i", 0.4971, 0.7996, 0.5196]], "relaxed_in": "r²SCAN+U (U = 1 eV on V)", "before_relaxation": {"source": "a calculated one from the Materials Project", "space_group": "P2/m", "cell": {"a": 4.677, "b": 3.148, "c": 46.632, "beta": 90.29}, "sites": [["V", "1a", 0, 0, 0], ["V", "2m", 0.0016, 0, 0.1004], ["V", "2m", 0.0218, 0, 0.2027], ["V", "2n", 0.4811, 0.5, 0.7513], ["V", "2n", 0.4985, 0.5, 0.65], ["V", "2n", 0.4999, 0.5, 0.5499], ["Sb", "1c", 0, 0, 0.5], ["Sb", "2m", 0.0011, 0, 0.4], ["Sb", "2m", 0.0041, 0, 0.2997], ["Sb", "2n", 0.4943, 0.5, 0.8492], ["Sb", "2n", 0.4994, 0.5, 0.9498], ["O", "2m", 0.3014, 0, 0.2295], ["O", "2m", 0.3034, 0, 0.3299], ["O", "2m", 0.3032, 0, 0.6297], ["O", "2m", 0.3044, 0, 0.4302], ["O", "2m", 0.3041, 0, 0.7303], ["O", "2m", 0.3046, 0, 0.53], ["O", "2m", 0.3051, 0, 0.829], ["O", "2m", 0.3067, 0, 0.9298], ["O", "2m", 0.3098, 0, 0.1309], ["O", "2m", 0.3108, 0, 0.0305], ["O", "2n", 0.1839, 0.5, 0.7817], ["O", "2n", 0.1893, 0.5, 0.1801], ["O", "2n", 0.1888, 0.5, 0.5804], ["O", "2n", 0.191, 0.5, 0.4805], ["O", "2n", 0.1919, 0.5, 0.6805], ["O", "2n", 0.1929, 0.5, 0.2797], ["O", "2n", 0.1954, 0.5, 0.0799], ["O", "2n", 0.1952, 0.5, 0.3803], ["O", "2n", 0.1957, 0.5, 0.8794], ["O", "2n", 0.1959, 0.5, 0.9799]]}}, "notes_on_the_results": {"notes": ["DFT reaches this structure both by itself and after a learned potential has taken the relaxation's first steps. No distortion of lower symmetry was looked for, except any that an order of spins or orbitals brings, so the crystal may be unstable against one.", "The crystal's relaxation began in space group P2/m with 60 atoms in the primitive cell, and didn't keep that symmetry.", "Through their 6 O, V1, V2, V5 and V6 each share edges with 2 V, and corners with 8 Sb. Through their 6 O, V3 and V4 each share edges with 2 V, and corners with 4 V (V–O–V 127 to 132°) and 4 Sb. Through its 6 O, each Sb shares edges with 2 Sb, and corners with 8 V.", "No other structure of this formula was found to lie lower.", "The magnetic order is undecided, since the lowest states are too close to rank with confidence.", "The gap depends on the order: in r²SCAN+U and on the same k-points, another state, with a net moment of 4.0 μB per formula unit, has a gap that is 0.22 eV narrower.", "Occupations of the d shells' natural orbitals, out of 1 for each spin, with U = 1 eV on V: V1, majority 0.98, 0.97, 0.26, 0.21, 0.14 and minority 0.22, 0.20, 0.11, 0.07, 0.06; V2, majority 0.98, 0.96, 0.26, 0.21, 0.14 and minority 0.22, 0.20, 0.11, 0.07, 0.06; V3, majority 0.98, 0.35, 0.30, 0.28, 0.23 and minority 0.31, 0.27, 0.18, 0.17, 0.07; V4, majority 0.96, 0.93, 0.27, 0.22, 0.15 and minority 0.23, 0.20, 0.11, 0.08, 0.06. Other sites are left out.", "The electrons with a U may settle in several states, and this is the lowest that a search found in this cell. The orbitals with a U have less symmetry than the starting structure, and the atoms were free to follow."]}, "run_times": {"relaxation_and_ground_state": ["The learned potential PET-OMat, first guess at the structure, which DFT may not use (60 atoms): 26 s on 4 vCPUs (AMD EPYC).", "r²SCAN+U single point, 75 runs: from 24 s (60 atoms, 56 k-points, spin-polarised, light settings) to 22 min (120 atoms, 48 k-points, spin-polarised) on 16 vCPUs, summing to 4.1 h.", "r²SCAN+U single point, 3 runs (60 atoms, spin-polarised): from 91 s (32 k-points) to 5.3 min (35 k-points) on 4 vCPUs, summing to 12 min.", "r²SCAN+U single point (120 atoms, 48 k-points, spin-polarised): 15 s on one H100 GPU.", "r²SCAN+U search for the lowest filling of the orbitals (60 atoms, 18 k-points, spin-polarised, light settings): 8.8 min on one H100 GPU.", "r²SCAN+U search for the lowest filling of the orbitals, 3 runs (spin-polarised, light settings): from 2.8 min (120 atoms, 8 k-points) to 32 min (60 atoms, 15 k-points) on 16 vCPUs, summing to 48 min.", "r²SCAN+U relaxation, 7 runs (spin-polarised): from 74 s (60 atoms, 35 k-points, 7 steps) to 20 min (120 atoms, 30 k-points, 8 steps) on 16 vCPUs, summing to 71 min.", "r²SCAN+U relaxation, 3 runs (spin-polarised): from 14 s (60 atoms, 56 k-points, 8 steps) to 35 s (120 atoms, 30 k-points, 7 steps) on one H100 GPU, summing to 75 s.", "r²SCAN+U single point with band energies, 3 runs (120 atoms, spin-polarised): from 2.0 min (20 k-points, bands at 14 k-points) to 12 min (48 k-points, bands at 28 k-points) on 16 vCPUs, summing to 25 min.", "r²SCAN+U+SOC single point with band energies (120 atoms, 20 k-points, bands at 14 k-points): 22 min on 16 vCPUs (Intel Xeon).", "Together these used 110 vCPU-hours and 10 min of an H100."]}}